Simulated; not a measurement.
{"fragment": "cyclo[CCCHCHCHCH]", "formula": "C6H4", "covered_by": "Si*, 12 in the cell, or 12.3 a nm²", "face": "CsCl-type RuSi(110)", "about": "Part of a network of reactions for the thermal atomic layer deposition of RuSi on itself. The slab was cut from the crystal at rev-vdW-DF2's lattice (a = 2.931 Å), and is 6.3 Å thick, with its lowest 50% of atoms held and Ru and Si outermost. In rev-vdW-DF2 it had the lowest surface energy of 8 endings of 5 low-index faces that aren't polar, each in its smallest cell, at chemical potentials midway between those of the film's equilibria with its two neighbouring solids. In rev-vdW-DF2's tests of this slab with Cl, CO and an adatom, a finer k-mesh than the energies' moved an energy of adsorption by up to 0.03 eV (1.5%), a wider cell (where the site was the same) by 0.02 eV (1.1%), and more held layers by 0.04 eV (2.2%), where the percentages are of those energies' mean size. The film is taken to be this form of the crystal, though it may grow in another, or be amorphous.", "method": "Plane-wave PAW DFT in our DFT code. rev-vdW-DF2 made the structures and vibrations, from starts that learned potentials proposed, and r²SCAN+rVV10, optB88-vdW and RPBE are single points on those structures. optB88-vdW is close kin to rev-vdW-DF2, so their agreement shows little. RPBE has no dispersion, so it binds large fragments too weakly, to the slab and to each other. A star marks what is adsorbed. Energies are electronic, with no zero-point energy unless they say so. PET-MAD ran with D3 dispersion. The slab is Ru32Si32, with its lowest 32 atoms held, in a cell of 0.97 nm² by 27.5 Å, with a dipole correction. Its k-mesh is 2×2 shifted for structures and 3×3 for energies, which are extrapolated from a Gaussian smearing of 0.2 eV. Each energy had a search for lower electronic states. rev-vdW-DF2's also tested for a magnet, and the other methods have spin only where it found one. In a bond or a structure the slab's atoms are marked (s) and the layer's (l), and z is from the slab's highest atom under the layer alone. Atoms count as bonded within 1.22 times the sum of their covalent radii plus 0.1 Å, and hollows of different stacking aren't told apart. Wavenumbers are with the slab held still, so by the reduced mass the stretch of a bond to one of its atoms is too low, by up to about half where that atom is much the lighter. The layer is held still too, so the stretch of a heavy atom's bond to one of its light atoms can be several times too low. The layer serves as the surface. Its atoms stay near their places in the lowest arrangement found in which all touch the slab, and none of the slab's moves by over about 1.8 Å. Each energy is taken against that layer alone. Whatever the equation names is added to the whole layer. Whether such a layer would form, or last at a process's temperature, isn't tested here.", "the_layer_alone_in_rev-vdW-DF2": {"copies_by_their_bonds": {"Si to 1 Ru and 1 Si": 8, "Si to 2 Ru and 1 Si": 3, "Si to 1 Ru": 1}, "contacts_of_bonding_length_between_copies": {"Si–Si": 17}}, "known_errors": ["Against 9 binding energies of H, O and small molecules on Ru, Rh and Ir, derived from measurements, the mean absolute error was 0.33 eV (29% of the mean size) in rev-vdW-DF2, 0.49 (43%) in r²SCAN+rVV10, 0.33 (29%) in optB88-vdW and 0.29 (25%) in RPBE. In rev-vdW-DF2, all of them were too strong. RPBE's error is mostly that of NH₃ and two alkanes, which it binds too weakly or not at all. In rev-vdW-DF2, 7 differences between them of over 0.2 eV (0.61 on average) were 25% off, and 100% had the right sign. So rev-vdW-DF2 missed our pass mark (0.2 eV and 25%, with differences under 50% off and 85% right in sign). Trends between faces are barely tested. No measured case had a halogen, a precursor or a large ligand, or was on Mo or a compound.", "That check is of clean faces. Among spectators only two values were checked, water's binding among O on Ru and CO's barrier to burning among O on Rh (with 0.44 of a layer, against the measured 0.5), and the mean absolute error was 0.18 eV (20% of the mean size) in rev-vdW-DF2, 0.33 (37%) in r²SCAN+rVV10, 0.18 (21%) in optB88-vdW and 0.27 (30%) in RPBE. These are too few for a pass.", "A lower arrangement may exist. A fragment that is no step's reactant has seldom had such a start.", "Of 161 random states and tops on covered faces, a search twice as long from another seed found one lower by over 0.1 eV for 29 (18%), by 1.12 eV at most, and only a higher one for 25. It found one for 1 of the 2 that had none.", "In 14 random cases with no spin in the narrower cells, VASP's r²SCAN+rVV10 gave the saddles' heights over their two ends within 0.008 eV of this program's on average (1.0% of their mean size), and 0.04 eV at worst."], "search": "The learned potential PET-MAD relaxed 112 starts, and then 96 changes to the lowest. Another learned potential relaxed the lowest again, with more starts. DFT relaxed 4 of the proposed structures.", "reaction": "6 CH4(g) → cyclo[CCCHCHCHCH]* + 10 H2(g)", "its_energy_eV": {"covered": {"rev-vdW-DF2": 6.21, "r²SCAN+rVV10": 6.94, "optB88-vdW": 6.04, "RPBE": 7.56, "range": "1.52 eV, 23% of their mean size (0.90 eV without RPBE)", "signs": "agree"}, "clean": {"rev-vdW-DF2": 6.98, "r²SCAN+rVV10": 7.93, "optB88-vdW": 6.91, "RPBE": 8.59}}, "rise_from_the_clean_face_eV": {"rev-vdW-DF2": -0.78, "r²SCAN+rVV10": -0.99, "optB88-vdW": -0.87, "RPBE": -1.03, "range": "0.25 eV, 27% of their mean size (0.21 eV without RPBE)", "signs": "agree"}, "in_rev-vdW-DF2": {"bonded": "C to 1 Si (×2)", "bonded_on_the_clean_face": "C to 1 Ru and 1 Si; C to 1 Ru", "bonds_to_the_slab_Å": {"C1–Si(l)": [1.89], "C2–Si(l)": [1.88]}, "own_bonds_Å": {"C1–C2": 1.4, "C2–C3": 1.41, "C3–C5": 1.39, "C5–C7": 1.4, "C1–C9": 1.41, "C7–C9": 1.39}, "bader_charge_e": -1.37, "bader_charges_e": {"C1": -0.68, "C2": -0.69, "C3": -0.02, "C5": -0.01, "C7": -0.02, "C9": -0.02}, "work_function_eV": {"the_layer_alone": 4.5, "with_it": 4.12}, "structure_Å": "C1 0.00 0.00 3.76; C2 1.29 0.56 3.82; C3 1.95 0.64 5.06; H4 2.96 1.06 5.11; C5 1.35 0.18 6.22; H6 1.87 0.24 7.18; C7 0.06 -0.38 6.17; H8 -0.42 -0.75 7.08; C9 -0.60 -0.46 4.95; H10 -1.61 -0.90 4.91; Si(l) -0.95 -0.04 2.14; Si(l) 2.20 1.18 2.30"}, "run_times": ["a search for a fragment's layers with the learned potential PET-MAD (84 atoms): 1,604 s on 16 vCPUs (AMD EPYC).", "anneals by molecular dynamics, and relaxations with a learned potential, and not DFT (76 atoms): 107 s on one shared H100.", "relaxations with a learned potential, and not DFT, 2 runs (76 to 86 atoms): 1 to 14 s each on one shared H100.", "rev-vdW-DF2 relaxation of a slab in our DFT code, 9 runs (76 to 86 atoms): 33 to 428 s each on 16 vCPUs (AMD EPYC, Intel Xeon).", "rev-vdW-DF2 single point on a slab in our DFT code, with a search for lower electronic states, 4 runs (76 to 86 atoms): 33 to 196 s each on 16 vCPUs (AMD EPYC, Intel Xeon).", "a search for a fragment's poses with the learned potential PET-MAD (86 atoms): 1,081 s on 16 vCPUs (Intel Xeon).", "r²SCAN+rVV10 single point on a slab in our DFT code, with a search for lower electronic states, 2 runs (76 to 86 atoms): 162 to 203 s each on 16 vCPUs (AMD EPYC, Intel Xeon).", "optB88-vdW single point on a slab in our DFT code, with a search for lower electronic states, 2 runs (76 to 86 atoms): 50 to 60 s each on 16 vCPUs (AMD EPYC, Intel Xeon).", "RPBE single point on a slab in our DFT code, with a search for lower electronic states, 2 runs (76 to 86 atoms): 47 to 171 s each on 16 vCPUs (AMD EPYC, Intel Xeon).", "rev-vdW-DF2 force constants of an adsorbate by finite differences in our DFT code, 2 runs (86 atoms): 377 to 452 s each on 16 vCPUs (AMD EPYC)."]}